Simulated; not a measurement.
{"formula": "ZrPd5Zn4", "space_group": "P4/mmm", "property": "magnetic ground state among collinear orders", "method": {"name": "r²SCAN", "program": "dft", "known_error": "On metals with no moment on V to Ni or in an f shell in our tests, it told rightly whether a magnet has a net moment or is an antiferromagnet in 4 of 7, gave moments to 7 of 18 that have no magnetic order, and made weak magnets' moments several times too large. Its competing phases and elements may have used any of our builds. Put on one zero, their energies agreed within 0.13 meV per atom in nine of ten, but about one magnetic run in fifty ended in another state."}, "notes": ["The moments are spins alone, and a site's is that within a sphere whose radius is about 0.4 of its atom's shortest bond."], "caution": "Some of these results are doubtful; see the notes after them.", "values": {"magnetic_order": "antiferromagnetic", "kind_of_order_is_decided_in_this_method": false, "net_moment_μB_per_formula_unit": 0.0, "site_moments_μB": {"Zr": [0.26, -0.26]}, "list_of_orders": [{"order": "the ground state's order (spins opposed in all of the Zr–Zr pairs at 16.04 Å)", "energy_meV_per_magnetic_atom": -0.6}, {"order": "parallel spins", "energy_meV_per_magnetic_atom": 0}, {"order": "no moments", "energy_meV_per_magnetic_atom": 4.2}]}, "structure": {"cell": {"a": 3.033, "c": 16.045}, "sites": [["Zr", "1a", 0, 0, 0], ["Pd", "1d", 0.5, 0.5, 0.5], ["Pd", "2h", 0.5, 0.5, 0.1225], ["Pd", "2h", 0.5, 0.5, 0.3124], ["Zn", "2g", 0, 0, 0.2167], ["Zn", "2g", 0, 0, 0.4059]], "relaxed_in": "r²SCAN", "starting_structure": "a calculated one from the Alexandria database"}, "ground_state": {"method": "r²SCAN", "program": "dft", "energy_above_hull_meV_per_atom": 35}, "notes_on_the_results": {"notes": ["By their coarse meshes of k-points, the list's energies can be several meV off.", "The magnetic order is undecided, since the lowest states are too close to rank with confidence. One of them has a net moment of 0.4 μB per formula unit, and the values are for another. Spins are parallel out to 15.46 Å, and opposed in all of the Zr–Zr pairs at 16.04 Å and in half at 16.33 Å. The spins form alternating (001) layers, 16.0 Å apart. DFT often gives a metal weak moments that the real one lacks, so this one's may not be real.", "This is the lowest state found from seven collinear starts. The list's distances and energies, per Zr, are from rougher runs with fewer k-points, on the structure relaxed from parallel spins. With the full k-points, and relaxed only where that promised a gain, this state lies 0.5 meV per Zr below parallel spins. Relaxing this order promised next to no gain, so its structure is the one to which the parallel start relaxed."]}}